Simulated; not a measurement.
{"formula": "InNb3O9", "space_group": "P2_1", "property": "phonon spectrum", "method": {"name": "harmonic phonons by finite displacements in r²SCAN", "program": "Our DFT code for the forces and phonopy 4.13 for the interpolation, with our own scripts for the force constants and sums", "known_error": "In our tests of r²SCAN, 11 of 136 crystals with a measured structure had an imaginary mode, and in 7 crystals whose lowest mode was at 20i to 73i cm⁻¹, VASP's lay within 9 cm⁻¹ of it."}, "notes": ["The force constants are from frozen waves at 8 distinct wavevectors, on a superlattice that is at least 10 Å across.", "The LO–TO splitting is from Born charges and ε∞ found by perturbation theory in our DFT code with r²SCAN.", "The optical frequencies at Γ are without the shift of the longitudinal modes.", "The zone's boundary is listed only where a wave doubles the cell.", "The dispersion's lines are in the reciprocal axes of the conventional cell, and run from Γ up to the wave that doubles the primitive cell. A point with * is interpolated, which is least sure for the lowest branches, and can make a real mode imaginary. At ζ = 0 the longitudinal modes have their shift for that direction.", "A negative frequency is an imaginary one.", "Wavevectors q are in the reciprocal axes of the conventional cell.", "The remaining notes are on the crystal's structure and ground state.", "In a wide-gap oxide of Ti, V, Nb, Ta, Mo or W, the gap in r²SCAN is typically 0 to 15% below the measured edge of absorption, by our tests."], "caution": "Some of these results are doubtful; see the notes after them.", "structure": {"cell": {"a": 5.095, "b": 7.496, "c": 8.265, "beta": 91.67}, "sites": [["In", "2a", 0.0255, 0, 0.4447], ["Nb", "2a", 0.0096, 0.1989, 0], ["Nb", "2a", 0.4703, 0.7595, 0.6941], ["Nb", "2a", 0.482, 0.243, 0.7011], ["O", "2a", 0.1183, 0.9743, 0.9759], ["O", "2a", 0.1535, 0.6569, 0.7815], ["O", "2a", 0.1513, 0.2956, 0.7919], ["O", "2a", 0.248, 0.2903, 0.4734], ["O", "2a", 0.2661, 0.6808, 0.4715], ["O", "2a", 0.3224, 0.2919, 0.1246], ["O", "2a", 0.3306, 0.6679, 0.1184], ["O", "2a", 0.3201, 0.988, 0.6512], ["O", "2a", 0.3877, 0.9856, 0.3156]], "relaxed_in": "r²SCAN", "starting_structure": "a calculated one from the Alexandria database"}, "values": {"has_imaginary_modes": true, "most_imaginary_frequency_cm-1": -16, "most_imaginary_at": "q = (1/2, 0, 1/2)", "highest_frequency_cm-1": 959, "optical_frequencies_at_gamma_cm-1": [57, 82, 84, 87, 101, 105, 119, 123, 145, 153, 167, 171, 175, 177, 186, 195, 198, 200, 208, 211, 216, 226, 233, 238, 252, 256, 264, 272, 276, 278, 288, 295, 301, 313, 315, 317, 326, 327, 340, 346, 360, 362, 372, 379, 384, 391, 396, 401, 415, 417, 428, 434, 438, 452, 454, 474, 485, 499, 524, 560, 560, 575, 601, 606, 621, 633, 642, 672, 686, 715, 802, 820, 847, 919, 958], "highest_longitudinal_frequency_at_gamma_cm-1": 959, "frequencies_at_zone_boundary_cm-1": {"q = (1/2, 0, 1/2)": [-16, 66, 70, 85, 88, 90, 96, 99, 102, 123, 132, 142, 152, 157, 170, 176, 177, 182, 193, 202, 209, 222, 223, 229, 243, 247, 250, 256, 266, 269, 271, 275, 280, 289, 294, 298, 304, 309, 314, 320, 328, 335, 336, 343, 356, 363, 367, 374, 377, 393, 415, 418, 425, 429, 451, 452, 472, 479, 493, 493, 524, 538, 559, 560, 583, 595, 616, 639, 651, 656, 682, 733, 784, 795, 819, 840, 920, 957], "q = (0, 0, 1/2)": [37, 48, 62, 75, 87, 87, 91, 94, 103, 107, 134, 147, 157, 162, 167, 174, 179, 186, 191, 193, 197, 207, 210, 221, 243, 247, 255, 258, 270, 271, 272, 275, 282, 300, 302, 310, 319, 321, 327, 331, 343, 344, 351, 360, 363, 378, 388, 391, 397, 401, 413, 413, 423, 436, 445, 446, 462, 470, 481, 493, 498, 531, 566, 568, 593, 599, 604, 620, 656, 672, 686, 704, 710, 830, 842, 905, 918, 958], "q = (1/2, 0, 0)": [43, 60, 65, 82, 86, 94, 97, 102, 106, 111, 134, 137, 143, 150, 155, 181, 186, 188, 200, 205, 208, 211, 220, 233, 236, 242, 243, 252, 262, 268, 276, 277, 286, 289, 296, 297, 304, 321, 325, 330, 349, 350, 352, 353, 360, 361, 370, 380, 385, 402, 409, 420, 428, 428, 447, 448, 459, 476, 485, 506, 518, 525, 548, 575, 578, 592, 613, 620, 649, 667, 685, 732, 773, 819, 830, 832, 918, 957], "q = (0, 1/2, 0)": [43, 43, 55, 55, 89, 89, 109, 109, 140, 140, 157, 157, 162, 162, 172, 172, 178, 178, 202, 202, 208, 208, 214, 214, 230, 230, 243, 243, 258, 258, 270, 270, 286, 286, 301, 301, 311, 311, 322, 322, 340, 340, 356, 356, 365, 365, 383, 383, 399, 399, 410, 410, 424, 424, 436, 436, 453, 453, 485, 485, 521, 521, 573, 573, 608, 608, 624, 624, 644, 644, 690, 690, 811, 811, 852, 852, 940, 940], "q = (1/2, 1/2, 1/2)": [57, 57, 80, 80, 92, 92, 116, 116, 142, 142, 155, 155, 160, 160, 180, 180, 193, 193, 195, 195, 200, 200, 213, 213, 238, 238, 253, 253, 262, 262, 275, 275, 283, 283, 299, 299, 305, 305, 326, 326, 332, 332, 344, 344, 360, 360, 370, 370, 390, 390, 417, 417, 426, 426, 452, 452, 468, 468, 485, 485, 536, 536, 563, 563, 596, 596, 630, 630, 651, 651, 716, 716, 806, 806, 828, 828, 937, 937], "q = (0, 1/2, 1/2)": [62, 62, 76, 76, 89, 89, 117, 117, 134, 134, 148, 148, 162, 162, 166, 166, 184, 184, 195, 195, 202, 202, 218, 218, 237, 237, 245, 245, 267, 267, 275, 275, 293, 293, 304, 304, 316, 316, 329, 329, 333, 333, 358, 358, 378, 378, 386, 386, 401, 401, 419, 419, 432, 432, 437, 437, 449, 449, 480, 480, 520, 520, 577, 577, 606, 606, 615, 615, 656, 656, 688, 688, 808, 808, 863, 863, 939, 939], "q = (1/2, 1/2, 0)": [68, 68, 85, 85, 101, 101, 110, 110, 134, 134, 144, 144, 154, 154, 179, 179, 184, 184, 194, 194, 207, 207, 219, 219, 232, 232, 253, 253, 260, 260, 263, 263, 293, 293, 308, 308, 314, 314, 328, 328, 334, 334, 352, 352, 368, 368, 375, 375, 403, 403, 417, 417, 426, 426, 445, 445, 462, 462, 486, 486, 529, 529, 570, 570, 585, 585, 620, 620, 659, 659, 718, 718, 807, 807, 832, 832, 937, 937]}, "dispersion_cm-1": {"(ζ, 0, 0)": {"ζ = 0": [0, 0, 0, 57, 82, 84, 87, 101, 107, 119, 123, 149, 153, 167, 175, 177, 186, 192, 198, 200, 208, 209, 214, 225, 226, 233, 242, 252, 256, 264, 272, 276, 278, 288, 295, 301, 315, 316, 323, 326, 339, 344, 346, 360, 368, 379, 384, 388, 391, 401, 414, 415, 428, 434, 435, 452, 453, 474, 482, 492, 499, 529, 560, 565, 575, 603, 621, 622, 642, 672, 686, 715, 743, 820, 846, 878, 919, 959], "ζ = 1/24*": [-9, 13, 16, 58, 81, 85, 87, 101, 107, 116, 125, 149, 153, 166, 175, 177, 185, 191, 198, 200, 207, 211, 214, 225, 227, 233, 242, 252, 256, 265, 272, 275, 279, 288, 294, 301, 314, 317, 324, 326, 339, 344, 347, 360, 369, 378, 385, 387, 393, 401, 414, 414, 428, 433, 435, 450, 456, 474, 481, 492, 500, 529, 560, 565, 575, 603, 621, 622, 643, 671, 686, 715, 744, 821, 846, 877, 919, 959], "ζ = 1/4*": [11, 52, 69, 74, 83, 90, 95, 97, 106, 109, 133, 143, 148, 151, 156, 178, 187, 189, 196, 200, 212, 217, 223, 226, 231, 241, 244, 252, 260, 268, 272, 275, 286, 289, 293, 300, 302, 318, 322, 333, 340, 347, 351, 356, 366, 369, 373, 390, 394, 407, 408, 414, 422, 430, 437, 453, 460, 473, 477, 501, 509, 530, 549, 570, 572, 605, 614, 623, 654, 666, 685, 719, 759, 823, 835, 855, 921, 959], "ζ = 1/2": [43, 60, 65, 82, 86, 94, 97, 102, 106, 111, 134, 137, 143, 150, 155, 181, 186, 188, 200, 205, 208, 211, 220, 233, 236, 242, 243, 252, 262, 268, 276, 277, 286, 289, 296, 297, 304, 321, 325, 330, 349, 350, 352, 353, 360, 361, 370, 380, 385, 402, 409, 420, 428, 428, 447, 448, 459, 476, 485, 506, 518, 525, 548, 575, 578, 592, 613, 620, 649, 667, 685, 732, 773, 819, 830, 832, 918, 957]}, "(0, ζ, 0)": {"ζ = 0": [0, 0, 0, 64, 83, 84, 94, 104, 105, 119, 123, 145, 155, 170, 171, 175, 181, 186, 195, 199, 208, 211, 216, 221, 233, 238, 252, 256, 259, 271, 272, 276, 281, 288, 301, 303, 313, 317, 321, 327, 329, 340, 356, 362, 372, 374, 384, 385, 396, 397, 403, 415, 417, 433, 437, 438, 454, 457, 485, 496, 499, 524, 560, 573, 601, 606, 617, 626, 633, 642, 672, 715, 802, 815, 847, 854, 919, 958], "ζ = 1/4*": [19, 27, 57, 70, 85, 87, 96, 111, 113, 132, 134, 152, 154, 169, 170, 174, 180, 185, 190, 201, 209, 210, 215, 223, 234, 235, 249, 250, 257, 265, 265, 275, 277, 295, 300, 308, 309, 312, 318, 329, 338, 338, 354, 357, 369, 373, 381, 385, 395, 395, 411, 413, 420, 428, 436, 438, 454, 454, 483, 493, 506, 530, 563, 574, 600, 613, 616, 631, 637, 644, 673, 708, 805, 815, 849, 854, 924, 954], "ζ = 1/2": [43, 43, 55, 55, 89, 89, 109, 109, 140, 140, 157, 157, 162, 162, 172, 172, 178, 178, 202, 202, 208, 208, 214, 214, 230, 230, 243, 243, 258, 258, 270, 270, 286, 286, 301, 301, 311, 311, 322, 322, 340, 340, 356, 356, 365, 365, 383, 383, 399, 399, 410, 410, 424, 424, 436, 436, 453, 453, 485, 485, 521, 521, 573, 573, 608, 608, 624, 624, 644, 644, 690, 690, 811, 811, 852, 852, 940, 940]}, "(0, 0, ζ)": {"ζ = 0": [0, 0, 0, 57, 82, 87, 92, 101, 106, 119, 124, 153, 160, 167, 171, 177, 178, 190, 198, 199, 200, 208, 216, 225, 232, 233, 252, 256, 264, 271, 275, 278, 284, 295, 301, 303, 315, 316, 325, 326, 330, 346, 349, 360, 363, 377, 379, 391, 393, 401, 415, 417, 428, 434, 438, 452, 454, 474, 474, 498, 499, 538, 560, 575, 586, 603, 607, 621, 642, 672, 686, 706, 716, 820, 847, 904, 919, 959], "ζ = 1/4*": [22, 38, 53, 63, 80, 86, 97, 98, 109, 111, 125, 141, 156, 164, 175, 177, 185, 185, 197, 199, 202, 204, 214, 224, 233, 243, 250, 258, 266, 271, 275, 277, 282, 299, 304, 305, 314, 318, 323, 331, 338, 343, 349, 362, 365, 379, 383, 392, 394, 400, 411, 415, 425, 436, 441, 449, 457, 473, 477, 496, 499, 534, 562, 572, 590, 601, 605, 621, 648, 672, 686, 706, 712, 825, 845, 904, 918, 958], "ζ = 1/2": [37, 48, 62, 75, 87, 87, 91, 94, 103, 107, 134, 147, 157, 162, 167, 174, 179, 186, 191, 193, 197, 207, 210, 221, 243, 247, 255, 258, 270, 271, 272, 275, 282, 300, 302, 310, 319, 321, 327, 331, 343, 344, 351, 360, 363, 378, 388, 391, 397, 401, 413, 413, 423, 436, 445, 446, 462, 470, 481, 493, 498, 531, 566, 568, 593, 599, 604, 620, 656, 672, 686, 704, 710, 830, 842, 905, 918, 958]}}, "density_of_states": {"bin_width_cm-1": 50, "percent_of_modes": [1, 7, 8, 10, 9, 10, 10, 9, 8, 6, 3, 4, 4, 3, 1, 1, 3, 1, 2, 1], "percent_imaginary": "<0.1"}, "mean_frequency_cm-1": null, "zero_point_energy_meV_per_atom": null, "vibrational_entropy_J_per_K_mol_atoms": null, "isochoric_heat_capacity_J_per_K_mol_atoms": null}, "ground_state": {"method": "r²SCAN", "program": "our DFT code", "energy_above_hull_meV_per_atom": 58, "magnetic_order": "none"}, "notes_on_the_results": {"notes": ["There are imaginary modes at 1 of the 8 wavevectors that were calculated. The lowest calculated mode is 16i cm⁻¹ at q = (1/2, 0, 1/2). It has 47% of its kinetic energy on In, 37% on Nb and 16% on O. So the crystal would probably distort at 0 K, unless zero-point motion prevents it. Heat can make such a structure stable, which harmonic phonons can't show.", "The sums over the modes don't count as values, since they need every mode to be real. With every imaginary mode taken as a real one of the same size, the sums over the zone give a mean frequency of 366 cm⁻¹, a zero-point energy of 68.1 meV per atom, and at 298 K an entropy of 19.4 and a heat capacity of 18.9 J/(K·mol of atoms)."]}, "run_times": {"this_property": ["Our DFT code, r²SCAN single point (26 atoms, 64 k-points): 76 s on 4 vCPUs (Intel Xeon).", "Our DFT code, r²SCAN single point, 351 runs: from 8 s (26 atoms, 64 k-points) to 82 s (52 atoms, 32 k-points) on 16 vCPUs, summing to 3.2 h.", "Our DFT code, r²SCAN DFPT permittivity and Born charges with their ground state (26 atoms, 36 k-points, further k-points of its own for the field's response): 27 s on 16 vCPUs (AMD EPYC).", "phonopy, phonon spectrum and thermal properties from given force constants (26 atoms): 21 s on 4 vCPUs (Intel Xeon).", "phonopy, phonon density of states from given force constants (26 atoms): 6 s on 4 vCPUs (Intel Xeon).", "phonopy, phonon dispersion from given force constants (26 atoms): 2 s on 4 vCPUs (Intel Xeon).", "Together these used 51 vCPU-hours."]}}